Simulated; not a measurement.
{"step": "TiCp2* → Ti(cyclo[CCHCHCHCH])(Cp)* + H*", "abbreviations": {"Cp": "cyclopentadienyl, C5H5"}, "face": "C54-TiSi₂(131)", "about": "Part of a network of reactions for the thermal atomic layer deposition of TiSi2 on itself. The slab was cut from the crystal at rev-vdW-DF2's lattice (a = 4.805, b = 8.267, c = 8.541 Å), and is 7.5 Å thick, with its lowest 50% of atoms held and Si and Ti outermost. In rev-vdW-DF2 its surface energy is 10% above that of the lowest face that was tried, (111), at chemical potentials midway between those of the film's equilibria with its two neighbouring solids. In rev-vdW-DF2's tests of this slab with Cl, CO and an adatom, a finer k-mesh than the energies' moved an energy of adsorption by up to 0.01 eV (0.8%), a wider cell (where the site was the same) by 0.008 eV (0.5%), and more held layers by 0.01 eV (0.7%), where the percentages are of those energies' mean size. By rev-vdW-DF2's static energies this ending would take up more Si even at the film's Si-poor limit, so a lone fragment here binds to a face that would probably be partly covered. The film is taken to be this form of the crystal, though it may grow in another, or be amorphous.", "method": "Plane-wave PAW DFT in our DFT code. rev-vdW-DF2 made the structures and vibrations, from starts that learned potentials proposed, and r²SCAN+rVV10, optB88-vdW and RPBE are single points on those structures. optB88-vdW is close kin to rev-vdW-DF2, so their agreement shows little, and RPBE has no dispersion, so it binds large fragments too weakly. A star marks what is adsorbed. Each fragment is alone in its cell on a clean face, where a film that grows is crowded and rough. Energies are electronic, with no zero-point energy unless they say so. The slab is Ti40Si80, with its lowest 60 atoms held, in a cell of 1.84 nm² by 25 Å, with a dipole correction. Its k-mesh is 2×2 shifted for structures and 3×3 for energies, which are extrapolated from a Gaussian smearing of 0.2 eV. Each energy had a search for lower electronic states. rev-vdW-DF2's also tested for a magnet, and the other methods have spin only where it found one. Wavenumbers are with the slab held still, so by the reduced mass the stretch of a bond to one of its atoms is too low, by up to about half where that atom is much the lighter. Reactants and products are each at their lowest found, and apart, from runs that aren't among those timed here. Atoms count as bonded within 1.22 times the sum of their covalent radii plus 0.1 Å, and hollows of different stacking aren't told apart.", "search": "The learned potential PET-MAD began 18 scans and 40 guesses with the bonds half made, and refined the lowest, which it also tried at 24 other places. Another learned potential climbed from 32 copies of the lowest tops. DFT tried 3 of the lowest paths, and a lower one may exist. Moves between sites and conformers are taken to be faster than the step. One calculator jumped between all these structures, which is the likely cause of any warning on its trajectory's energy.", "known_errors": ["Against 15 barriers of small molecules on Ru, Rh, Ir and NiAl, derived from measurements (three are those of functionals that match molecular beams, one of them RPBE), the mean absolute error was 0.41 eV (46% of the mean size) in rev-vdW-DF2, 0.50 (55%) in r²SCAN+rVV10, 0.35 (39%) in optB88-vdW and 0.16 (18%) in RPBE. On average rev-vdW-DF2 put the 7 from the gas 0.56 eV (77%) too low, the 5 splittings on the surface 0.29 eV (31%) too low and the 3 recombinations 0.28 eV (22%) too high. In rev-vdW-DF2, 29 differences between them of over 0.2 eV (0.87 on average) were 58% off, and 86% had the right sign. So rev-vdW-DF2 missed our pass mark (0.2 eV and 25%, with differences under 50% off and 85% right in sign). RPBE met it. Trends between faces are barely tested. No measured case had a halogen, a precursor or a large ligand, or was on Mo or a silicide.", "In all 26 whole reactions that were checked against tabulated enthalpies (of metal halides, carbonyls and RuO₄), all four methods put the way from the gaseous precursor to the film too far uphill, by a mean 1.6 to 1.9 eV a molecule (47% to 57% of the mean size). Their spread doesn't show this error, and how it's shared among the steps is unknown.", "A random 162 steps were searched again on PET-MAD alone, about three times as hard and from another seed. In rev-vdW-DF2 its top was over 0.1 eV lower (about 14% of a typical barrier) in 24, and that much higher in 11. Only 10 of the lower ones were converged saddles that lead to the products, and those were at most 0.5 eV lower.", "As a test of the program alone, VASP made r²SCAN+rVV10 single points on the same structures for 1099 steps of smaller fragments without spin. Its barriers differed from our DFT code's by a mean 0.004 eV (0.6% of their mean size), and by at most 0.03."], "outcome": "The top is a saddle that was converged on DFT's forces, with a negative curvature along its mode. DFT relaxations from its two sides gave the structures before and after it. Those could stop at 0.05 eV/Å, so either may be a shelf and no true minimum.", "top_above_the_reactants_eV": {"rev-vdW-DF2": 0.88, "r²SCAN+rVV10": 0.93, "optB88-vdW": 0.93, "RPBE": 0.94, "range": "0.06 eV, 7% of their mean size (0.05 eV without RPBE)"}, "reaction_energy_eV": {"rev-vdW-DF2": 0.03, "r²SCAN+rVV10": 0.04, "optB88-vdW": 0.02, "RPBE": 0.04, "range": "0.02 eV, of values near zero (0.02 eV without RPBE)", "signs": "too near zero to tell"}, "rates": {"about": "By transition-state theory, at kT/h over the highest in free energy of the top and the two sides, with no tunnelling, diffusion or count of equivalent paths. Where two fragments meet, a constant is per site, and is to be multiplied by both coverages. The adsorbate's atoms vibrate harmonically on a rigid slab, with imaginary modes and those under 50 cm⁻¹ raised to that, which understates the entropy of what is loosely bound.", "°C": [200, 300, 400], "forward": {"rev-vdW-DF2_zero_point_change_to_the_top_eV": -0.16, "rev-vdW-DF2_prefactor_over_the_top_at_300_°C_per_s": "3.6e+12", "log10_rate_constant_per_s": {"rev-vdW-DF2": [4.8, 6.2, 7.2], "r²SCAN+rVV10": [4.3, 5.8, 6.8], "optB88-vdW": [4.3, 5.8, 6.8], "RPBE": [4.1, 5.6, 6.7], "range": [0.7, 0.6, 0.5], "range_without_RPBE": [0.5, 0.4, 0.4]}}, "backward": {"rev-vdW-DF2_zero_point_change_to_the_top_eV": -0.04, "rev-vdW-DF2_prefactor_over_the_top_at_300_°C_per_s": "2.6e+12", "log10_rate_constant_per_s": {"rev-vdW-DF2": [3.8, 5.4, 6.5], "r²SCAN+rVV10": [3.4, 5.0, 6.2], "optB88-vdW": [3.1, 4.8, 6.0], "RPBE": [3.3, 4.9, 6.1], "range": [0.7, 0.6, 0.5], "range_without_RPBE": [0.7, 0.6, 0.5]}}}, "in_rev-vdW-DF2": {"apart": {"TiCp2*": "Ti to 3 Si and 2 Ti; C to 1 Ti (×6); H to 1 Ti", "Ti(cyclo[CCHCHCHCH])(Cp)*": "Ti to 3 Si and 2 Ti; C to 1 Ti (×6)", "H*": "H to 2 Ti"}, "along_the_path": {"before": {"eV_against_the_top_on_the_structures_mesh": -0.84, "parting_C10–H11_Å": 1.12, "bonded": "Ti to 3 Si and 2 Ti; C to 1 Ti (×6); H to 1 Ti"}, "top": {"eV_against_the_top_on_the_structures_mesh": 0.0, "parting_C10–H11_Å": 1.61, "bonded": "Ti to 3 Si and 2 Ti; C to 1 Ti (×6); H to 1 Si and 1 Ti"}, "after": {"eV_against_the_top_on_the_structures_mesh": -0.18, "parting_C10–H11_Å": 2.29, "bonded": "Ti to 3 Si and 2 Ti; C to 1 Ti (×6); H to 1 Si and 1 Ti"}}, "at_the_top": {"bonds_to_the_slab_Å": {"Ti1–Si(s)": [2.57, 2.63, 2.81], "Ti1–Ti(s)": [3.0, 3.01], "C10–Ti(s)": [2.21], "H11–Si(s)": [1.76], "H11–Ti(s)": [1.9], "C12–Ti(s)": [2.42], "C14–Ti(s)": [2.42], "C16–Ti(s)": [2.41], "C18–Ti(s)": [2.4], "C20–Ti(s)": [2.38]}, "own_bonds_Å": {"Ti1–C2": 2.35, "Ti1–C4": 2.46, "C2–C4": 1.42, "Ti1–C6": 2.44, "C4–C6": 1.42, "Ti1–C8": 2.32, "C6–C8": 1.41, "Ti1–C10": 2.23, "C2–C10": 1.44, "C8–C10": 1.44, "C12–C14": 1.42, "Ti1–C16": 2.6, "C14–C16": 1.42, "Ti1–C18": 2.39, "C16–C18": 1.44, "C12–C20": 1.42, "C18–C20": 1.43}, "bader_charge_e": -0.42, "bader_charges_e": {"Ti1": 1.34, "C2": -0.16, "C4": -0.14, "C6": -0.14, "C8": -0.16, "C10": -0.47, "C12": -0.12, "C14": -0.13, "C16": -0.23, "C18": -0.28, "C20": -0.13}, "work_function_eV": {"clean": 4.37, "with_it": 3.94}, "d_band_centre_of_the_bonded_atoms_when_clean_eV": 0.96, "largest_move_of_a_slab_atom_Å": 0.49, "wavenumbers_cm-1": "820i 75 94 109 125 158 180 197 203 227 254 281 287 295 307 402 565 573 580 627 710 740 781 788 793 806 814 816 831 845 853 861 874 887 978 1002 1006 1031 1044 1050 1059 1103 1115 1158 1208 1232 1276 1336 1339 1349 1395 1397 1405 1407 2962 3089 3103 3116 3125 3126 3130 3141 3149", "structure_Å": "Ti1 0.00 0.00 1.66; C2 0.88 -1.75 2.95; H3 1.93 -2.02 2.84; C4 0.35 -0.87 3.93; H5 0.91 -0.35 4.71; C6 -1.05 -0.77 3.72; H7 -1.74 -0.17 4.32; C8 -1.38 -1.59 2.62; H9 -2.39 -1.72 2.21; C10 -0.19 -2.18 2.08; H11 -0.86 -3.25 1.09; C12 1.67 3.98 2.22; H13 2.03 5.00 2.09; C14 2.50 2.84 2.42; H15 3.58 2.84 2.50; C16 1.66 1.72 2.67; H17 2.04 0.76 3.01; C18 0.31 2.18 2.60; H19 -0.60 1.66 2.97; C20 0.32 3.57 2.29; H21 -0.56 4.21 2.26; Si(s) 1.41 -0.09 -0.49; Si(s) -1.49 -0.92 -0.54; Si(s) -1.52 1.47 0.10; Ti(s) 1.22 2.44 0.41; Ti(s) 0.48 -2.47 0.00; Si(s) -2.15 -3.34 -0.10"}}, "notes": ["Whatever has over nine atoms other than H is in a wider cell than the rest. Each energy is taken against its own cell's clean slab."], "doubts": ["Some of these results are doubtful; see the notes after them."], "notes_on_the_results": {"doubts": ["TiCp2* has a ring that lies on the slab, and holds its Ti by only one carbon, so it's well on the way to splitting.", "Ti(cyclo[CCHCHCHCH])(Cp)* has a ring that lies on the slab, and holds its Ti by only one carbon, so it's well on the way to splitting."]}, "run_times": ["a search for a fragment's poses with the learned potential PET-MAD (141 atoms): 1,893 s on 16 vCPUs (Intel Xeon).", "a search for a step's saddles with the learned potential PET-MAD (141 atoms): 1,415 s on 16 vCPUs (AMD EPYC).", "rev-vdW-DF2 search for a saddle and its ends in our DFT code, with the learned potential PET-MAD choosing the steps (141 atoms): 1,550 s on 16 vCPUs (Intel Xeon).", "rev-vdW-DF2 relaxation of a slab in our DFT code (120 atoms): 102 s on 16 vCPUs (AMD EPYC).", "rev-vdW-DF2 single point on a slab in our DFT code, with a search for lower electronic states, 3 runs (120 to 141 atoms): 82 to 1,041 s each on 16 vCPUs (AMD EPYC, Intel Xeon).", "r²SCAN+rVV10 single point on a slab in our DFT code, with a search for lower electronic states, 2 runs (120 to 141 atoms): 316 to 370 s each on 16 vCPUs (AMD EPYC).", "optB88-vdW single point on a slab in our DFT code, with a search for lower electronic states, 2 runs (120 to 141 atoms): 100 to 191 s each on 16 vCPUs (AMD EPYC, Intel Xeon).", "RPBE single point on a slab in our DFT code, with a search for lower electronic states, 2 runs (120 to 141 atoms): 67 to 77 s each on 16 vCPUs (AMD EPYC).", "searches for saddles and their ends with a learned potential, and not DFT (141 atoms): 26 s on one shared H100.", "rev-vdW-DF2 force constants of an adsorbate by finite differences in our DFT code, 4 runs (141 atoms): 954 to 2,049 s each on 16 vCPUs (AMD EPYC, Intel Xeon)."]}